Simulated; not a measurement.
{"formula": "Ti3Pd12Ag", "space_group": "P4/mmm", "property": "relaxed structure and formation energy", "method": {"name": "r²SCAN", "program": "dft", "known_error": "On alloys and other crystals with few anions or none in our tests, it missed measured formation enthalpies by 0.05 eV per atom and volumes by 1.5% on average. Its competing phases and elements may have used any of our builds. Put on one zero, their energies agreed within 0.13 meV per atom in nine of ten, but about one magnetic run in fifty ended in another state."}, "notes": ["The hull is built from a list of measured and predicted phases of these elements, in the same method. Most of those were relaxed by a learned potential and then loosely by DFT, which in a few left the potential's cell as it was.", "In our tests the cohesive energies of 22 transition metals missed by 0.4 eV per atom on average, and a compound carries its elements' errors in proportion.", "The states at the Fermi level are averaged over about 0.1 eV.", "A label such as Ti1 counts that element's sites, in the structure's order.", "The formation energy is relative to ω-Ti (lower in r²SCAN than its usual form), fcc Pd (ferromagnetic in r²SCAN, unlike the real metal; the moments lower that metal by about 10 meV per Pd atom) and fcc Ag.", "Our list of phases has no other structure of this formula, so none was compared."], "structure": {"cell": {"a": 3.904, "c": 15.703}, "sites": [["Ti", "1a", 0, 0, 0], ["Ti", "2g", 0, 0, 0.2526], ["Pd", "1c", 0.5, 0.5, 0], ["Pd", "1d", 0.5, 0.5, 0.5], ["Pd", "2h", 0.5, 0.5, 0.245], ["Pd", "4i", 0, 0.5, 0.1223], ["Pd", "4i", 0, 0.5, 0.3671], ["Ag", "1b", 0, 0, 0.5]], "relaxed_in": "r²SCAN", "before_relaxation": {"source": "a guess, made by putting other elements into a known structure and scaling its cell", "space_group": "P4/mmm", "cell": {"a": 3.978, "c": 15.469}, "sites": [["Ti", "1a", 0, 0, 0], ["Ti", "2g", 0, 0, 0.2632], ["Pd", "1c", 0.5, 0.5, 0], ["Pd", "1d", 0.5, 0.5, 0.5], ["Pd", "2h", 0.5, 0.5, 0.2532], ["Pd", "4i", 0, 0.5, 0.1272], ["Pd", "4i", 0, 0.5, 0.3807], ["Ag", "1b", 0, 0, 0.5]]}}, "values": {"formation_energy_eV_per_atom": -0.526, "energy_above_hull_meV_per_atom": 0, "cohesive_energy_eV_per_atom": 4.66, "band_gap_eV": 0.0, "states_at_fermi_level_per_eV_per_atom": 0.42, "unenhanced_sommerfeld_coefficient_mJ_per_K2_per_mol_of_atoms": 1.0, "density_g_per_cm3": 10.6, "volume_Å3_per_atom": 14.96, "magnetic_order": "none", "dimensions_of_bonding": 3, "is_polar": false, "nearest_neighbours_Å": {"Ti–Pd": 2.65, "Pd–Pd": 2.74, "Pd–Ag": 2.76}, "neighbours": {"Ti1 and Ti2": "12 Pd at 2.65 to 2.83 Å [cuboctahedron]", "Pd1, Pd3 and Pd4": "8 Pd at 2.74 to 2.76 Å and 4 Ti at 2.74 to 2.83 Å [cuboctahedron]", "Pd2": "4 Ag at 2.76 Å and 8 Pd at 2.86 Å [cuboctahedron]", "Pd5": "2 Ti at 2.65 Å, 8 Pd (2 at 2.74, 4 at 2.76 and 2 at 2.86 Å) and 2 Ag at 2.86 Å [cuboctahedron]", "Ag": "12 Pd (4 at 2.76 and 8 at 2.86 Å) [cuboctahedron]"}, "shortest_distances_of_other_pairs_Å": {"Ti–Ag": 3.88, "Ti–Ti": 3.9, "Ag–Ag": 3.9}, "lowest_mixture_of_other_formulas": [{"formula": "TiPd5", "space_group": "Cmmm", "share_of_atoms": 0.5, "formation_energy_eV_per_atom": -0.491, "structure_is_by_analogy": true}, {"formula": "TiPd3", "space_group": "P6_3/mmc", "share_of_atoms": 0.417, "formation_energy_eV_per_atom": -0.658, "structure_is_from": "the Materials Project"}, {"formula": "PdAg3", "space_group": "P4/mmm", "share_of_atoms": 0.083, "formation_energy_eV_per_atom": -0.075, "structure_is_by_analogy": true}], "energy_above_that_mixture_meV_per_atom": 0}, "notes_on_the_results": {"notes": ["DFT reaches this structure both by itself and after a learned potential has taken the relaxation's first steps. No distortion of lower symmetry was looked for, except any that an order of spins or orbitals brings, so the crystal may be unstable against one.", "No lower state came from starting with parallel spins."]}, "run_times": {"relaxation_and_ground_state": ["The learned potential PET-MAD, first guess at the structure, which DFT may not use (16 atoms): 13 s on 4 vCPUs (AMD EPYC).", "r²SCAN single point, 3 runs (16 atoms): from 15 s (32 k-points, spin-polarised) to 31 s (243 k-points, light settings) on 4 vCPUs (Intel Xeon), summing to 62 s.", "r²SCAN single point, 3 runs (16 atoms): from 8 s (243 k-points, spin-polarised, light settings) to 23 s (864 k-points) on 16 vCPUs, summing to 45 s.", "r²SCAN relaxation (16 atoms, 196 k-points, 4 steps): 15 s on 16 vCPUs (Intel Xeon).", "r²SCAN relaxation (16 atoms, 64 k-points, 5 steps): 37 s on 4 vCPUs (Intel Xeon).", "r²SCAN single point with band energies (16 atoms, 196 k-points, bands at 111 k-points): 19 s on 16 vCPUs (Intel Xeon).", "Together these used 29 vCPU-minutes."]}}